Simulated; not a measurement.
{"formula": "Sr6SnO8", "space_group": "Fm-3m", "property": "point defect", "of": {"defect": "O vacancy", "site": ["O", "24e", 0.2105, 0, 0]}, "method": {"name": "DD-RSH-CAM supercell at one k-point, with the atoms held where r²SCAN left them after a search in PBEsol, and corrected for its size", "program": "VASP 6.6.1, with our DFT code for the band gap and the permittivities, and pydefect 0.10.1 for the correction", "known_error": "Seven anion vacancies' levels were 0.2 eV from measured ones on average."}, "notes": ["Charges from +2 to 0 were calculated, in a supercell of 60 atoms whose images lie 10.1 Å apart. There, at one mean-value k-point, away from Γ, VASP relaxed seven defect structures with PBEsol, and then, with r²SCAN, the best at each charge that the defect held. A relaxation stops, often at its first step in the second functional, once it is predicted to gain under 4 meV more in the first or 8 meV in the second, and that gain is counted. One that runs out of steps may have up to 50 meV left. The size correction (after Kumagai and Oba) uses a static permittivity of 12.1. Of two sites it is on the one that is lowest at a charge of +2, by 1.41 eV in PBEsol. Its other charges were started only there, and on another site its levels may differ.", "VASP then ran DD-RSH-CAM on three of the defect's structures and on the perfect cell, with the atoms held. Those are the states that were stable in r²SCAN or might become so, and the hybrid hasn't tested any other charge. The valence-band top is the perfect cell's highest level, moved by r²SCAN's step from its k-point to the true top, and the gap of 5.7 eV is DD-RSH-CAM's by our DFT code. These values leave out spin–orbit coupling, which hardly changes the ground state's gap. DD-RSH-CAM's share of exact exchange falls from 100% at short range to 30% at long range, which is the inverse of the crystal's electronic permittivity, and is half way between at 0.4 Å.", "In our tests on nine oxides of Zn, Cd or main-group metals, DD-RSH-CAM's gap was always wider than the measured one, by 0.7 eV on average. So this gap may be too wide, and levels may lie nearer one edge or both than is given.", "The remaining notes are on the crystal's structure and ground state.", "The gap in r²SCAN is typically 20 to 30% too narrow, by our tests."], "caution": "Some of these results are doubtful; see the notes after them.", "structure": {"cell": {"a": 10.135}, "sites": [["Sr", "24d", 0, 0.25, 0.25], ["Sn", "4a", 0, 0, 0], ["O", "8c", 0.25, 0.25, 0.25], ["O", "24e", 0.2105, 0, 0]], "relaxed_in": "r²SCAN", "starting_structure": "a calculated one, made by putting other elements into a structure from the Materials Project or the Crystallography Open Database and relaxing it with the learned potential PET-OMat"}, "values": {"host_band_gap_eV": 5.69, "stable_charges": [2, 1, 0], "further_charges_may_be_stable": true, "transition_levels": [{"charges": "+2/+1", "above_valence_band_eV": 3.68, "below_conduction_band_eV": 2.01}, {"charges": "+1/0", "above_valence_band_eV": 4.1, "below_conduction_band_eV": 1.59}]}, "ground_state": {"method": "r²SCAN", "program": "our DFT code", "energy_above_hull_meV_per_atom": 31, "magnetic_order": "none"}, "notes_on_the_results": {"notes": ["As the Fermi level rises through the gap, the defect's charge goes from +2 to +1, then 0. (+2/+1) lies 3.68 eV above the valence-band top and 2.01 eV below the conduction-band bottom. (+1/0) lies 4.10 eV above the valence-band top and 1.59 eV below the conduction-band bottom. No negative state was found to be stable in the gap.", "Counting from the valence-band top, the study from r²SCAN's energies, in HSE06's gap of 4.0 eV, has (+2/+1) at 2.48 eV; (+1/0) at 2.86 eV. That puts (+2/+1) 1.49 eV and (+1/0) 1.11 eV below HSE06's conduction-band bottom.", "At a charge of +2, its nearest Sn (at first 2.13 Å away) moves about 0.3 Å outwards, and its 4 nearest Sr (at first 2.57 Å away) move about 0.2 Å outwards. At a charge of +1, with one unpaired electron and 75% of the atoms' spin on one Sn and four O, its nearest Sn (at first 2.13 Å away) moves about 0.1 Å outwards, and its 4 nearest Sr (at first 2.57 Å away) move about 0.1 Å outwards. At a charge of 0, its nearest Sn (at first 2.13 Å away) moves about 0.15 Å inwards, and its 4 nearest Sr (at first 2.57 Å away) move about 0.1 Å outwards.", "No run was made at a negative charge, since the search stops where PBEsol shows no level of the defect's own for more electrons, so such a state isn't ruled out."]}, "run_times": {"this_property": ["Our DFT code, r²SCAN DFPT permittivity and Born charges with their ground state (15 atoms, 4×4×4 k-mesh, further k-points of its own for the field's response): 12 s on 16 vCPUs (AMD EPYC).", "Our DFT code, RPA@r²SCAN dielectric matrix at one q-point with its ground state (15 atoms, 4 k-points, 1,086 empty bands, 150 eV screening cutoff): 27 s on 16 vCPUs (Intel Xeon).", "Our DFT code, DD-RSH-CAM single point (15 atoms, 4×4×4 k-mesh): 37 s on 16 vCPUs (Intel Xeon).", "Our DFT code, r²SCAN single point (15 atoms, 4×4×4 k-mesh): 11 s on 4 vCPUs (Intel Xeon 6975P-C).", "Our DFT code, HSE06 single point (15 atoms, 4×4×4 k-mesh): 19 s on 16 vCPUs (Intel Xeon 6975P-C).", "Our DFT code, r²SCAN single point with band energies (15 atoms, 4×4×4 k-mesh, bands at 4 k-points): 7 s on 4 vCPUs (Intel Xeon Platinum 8488C).", "Our DFT code, r²SCAN DFPT Γ-point phonons, permittivity and Born charges with their ground state (15 atoms, 4×4×4 k-mesh, further k-points of its own for the field's response): 35 s on 16 vCPUs (AMD EPYC).", "pydefect, finite-size charge corrections, 9 runs: 2 to 3 s each on 4 vCPUs, summing to 24 s.", "Its runs, timed or not, include those on the perfect crystal, and the semilocal search for the defect's structures."]}}